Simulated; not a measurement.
{"formula": "CaSc3S4", "space_group": "Cmmm", "property": "relaxed structure and formation energy", "method": {"name": "r²SCAN", "program": "dft", "known_error": "On compounds other than oxides and halides in our tests, it missed measured formation enthalpies by 0.06 eV per atom and volumes by 1.6% on average. Its competing phases and elements may have used any of our builds. Put on one zero, their energies agreed within 0.13 meV per atom in nine of ten, but about one magnetic run in fifty ended in another state."}, "notes": ["A learned potential took the relaxation's first steps, and DFT finished it. No distortion of lower symmetry was looked for, except any that an order of spins or orbitals brings, so the crystal may be unstable against one.", "The hull is built from a list of measured and predicted phases of these elements, in the same method. Most of those were relaxed by a learned potential and then loosely by DFT, which in a few left the potential's cell as it was.", "In our tests the cohesive energies of 22 transition metals missed by 0.4 eV per atom on average, and a compound carries its elements' errors in proportion.", "The states at the Fermi level are averaged over about 0.1 eV.", "A label such as Sc1 counts that element's sites, in the structure's order.", "The formation energy is relative to fcc Ca, hcp Sc (ferromagnetic in r²SCAN, unlike the real metal; the moments lower that metal by about 40 meV per Sc atom) and orthorhombic S₈.", "Our list of phases has no other structure of this formula, so none was compared."], "structure": {"cell": {"a": 7.538, "b": 10.627, "c": 3.743}, "sites": [["Ca", "2a", 0, 0, 0], ["Sc", "2b", 0.5, 0, 0], ["Sc", "4f", 0.25, 0.25, 0.5], ["S", "4h", 0.2615, 0, 0.5], ["S", "4i", 0, 0.2555, 0]], "relaxed_in": "r²SCAN", "before_relaxation": {"source": "a calculated one from the Alexandria database", "space_group": "Cmmm", "cell": {"a": 7.575, "b": 10.638, "c": 3.746}, "sites": [["Ca", "2a", 0, 0, 0], ["Sc", "2b", 0.5, 0, 0], ["Sc", "4f", 0.25, 0.25, 0.5], ["S", "4h", 0.2617, 0, 0.5], ["S", "4i", 0, 0.2555, 0]]}}, "values": {"formation_energy_eV_per_atom": -2.156, "energy_above_hull_meV_per_atom": 52, "cohesive_energy_eV_per_atom": 5.4, "band_gap_eV": 0.0, "states_at_fermi_level_per_eV_per_atom": 0.48, "unenhanced_sommerfeld_coefficient_mJ_per_K2_per_mol_of_atoms": 1.13, "density_g_per_cm3": 3.36, "volume_Å3_per_atom": 18.74, "magnetic_order": "none", "dimensions_of_bonding": 3, "is_polar": false, "nearest_neighbours_Å": {"Sc–S": 2.59, "Ca–S": 2.71}, "neighbours": {"Ca": "6 S (2 at 2.71 and 4 at 2.72 Å) [CaS₆ octahedron]", "Sc1": "6 S (4 at 2.59 and 2 at 2.60 Å) [ScS₆ octahedron]", "Sc2": "6 S at 2.66 Å [ScS₆ octahedron]", "S1": "4 Sc (2 at 2.59 and 2 at 2.66 Å) and 2 Ca at 2.72 Å", "S2": "5 Sc (1 at 2.60 and 4 at 2.66 Å) and 1 Ca at 2.71 Å"}, "shortest_distances_of_other_pairs_Å": {"Ca–Ca": 3.74, "Sc–Sc": 3.74, "Ca–Sc": 3.76}, "lowest_mixture_of_other_formulas": [{"formula": "ScS", "space_group": "P6_3/mmc", "share_of_atoms": 0.75, "formation_energy_eV_per_atom": -2.123, "structure_is_by_analogy": true}, {"formula": "CaS", "space_group": "Fm-3m", "share_of_atoms": 0.25, "formation_energy_eV_per_atom": -2.461, "structure_is_from": "the Materials Project"}], "energy_above_that_mixture_meV_per_atom": 52}, "notes_on_the_results": {"notes": ["Through its 6 S, Ca shares edges with 2 Ca and 10 Sc, and corners with 6 Sc. Through its 6 S, Sc1 shares edges with 2 Ca and 10 Sc, and corners with 6 Ca. Through its 6 S, Sc2 shares edges with 4 Ca and 8 Sc, and corners with 6 Sc (Sc–S–Sc 176 to 177°).", "No lower state came from starting with parallel or opposed spins."]}, "run_times": {"relaxation_and_ground_state": ["The learned potential PET-MAD, first guess at the structure, which DFT may not use (8 atoms): 10 s on 4 vCPUs (Intel Xeon).", "r²SCAN single point, 9 runs (8 atoms): from 8 s (250 k-points, light settings) to 21 s (240 k-points, spin-polarised, light settings) on 4 vCPUs (AMD EPYC), summing to 1.9 min.", "r²SCAN single point, 3 runs (16 atoms, spin-polarised, light settings): from 8 s to 11 s (both of those: 5×5×5 k-mesh) on 16 vCPUs (AMD EPYC), summing to 28 s.", "r²SCAN relaxation (8 atoms, 250 k-points, 5 steps): 8 s on 16 vCPUs (AMD EPYC).", "r²SCAN single point with band energies (8 atoms, 324 k-points, bands at 247 k-points): 12 s on 16 vCPUs (AMD EPYC).", "Together these used 21 vCPU-minutes."]}}